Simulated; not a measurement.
{"formula": "Cu6AsSe2", "space_group": "C2/c", "property": "Bader charges", "method": {"name": "r²SCAN, with Bader's analysis of the density", "program": "our DFT code", "known_error": "In our tests on over 100 crystals, our DFT code's and VASP's mean charges of an element differed by 0.01 e in the median, and by about 0.3 e at most, in perchlorates, where our DFT code's match a calculation with all the electrons."}, "notes": ["Sites are numbered by element in the order of the structure's list, and are given only where an element's atoms differ by 0.05 e or more.", "A Bader charge is not an oxidation state: in a salt it's usually smaller, and in an alloy it also counts how the atoms share the space.", "Our own script averages the atoms' charges, and gives any maximum of the density on a bond between two like atoms of a non-metal or metalloid to those atoms.", "Electrons between the atoms, as in an electride, count as an atom's unless the density has a maximum there."], "values": {"mean_charges_e": {"Cu": 0.29, "As": -0.52, "Se": -0.62}, "charges_of_unlike_sites_e": {"Cu1": 0.25, "Cu2": 0.3, "Cu3": 0.33}, "mean_basin_volumes_Å3": {"Cu": 13.0, "As": 19.0, "Se": 23.7}}, "structure": {"cell": {"a": 14.037, "b": 6.057, "c": 7.933, "beta": 121.28}, "sites": [["Cu", "8f", 0.0319, 0.1643, 0.1207], ["Cu", "8f", 0.1076, 0.1679, 0.8907], ["Cu", "8f", 0.1258, 0.4778, 0.6112], ["As", "4e", 0, 0.4963, 0.25], ["Se", "8f", 0.1785, 0.085, 0.6725]], "relaxed_in": "r²SCAN", "starting_structure": "a calculated one from the Alexandria database"}, "ground_state": {"method": "r²SCAN", "program": "our DFT code", "energy_above_hull_meV_per_atom": 70, "magnetic_order": "none"}, "run_times": {"this_property": ["Our DFT code, r²SCAN single point with Bader charges (18 atoms, 320 k-points): 41 s on 16 vCPUs (Intel Xeon)."]}}